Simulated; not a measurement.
{"formula": "Cs3Tb2DyS6", "space_group": "C2/m", "property": "point defect", "of": {"defect": "Tb on Dy's site"}, "method": {"name": "r²SCAN+rVV10 supercell at one k-point, searched from several starting structures in PBEsol, corrected for its size, and set against HSE06's band edges, with the 4f electrons of Tb held in the core, as many as Tb³⁺ has", "program": "VASP 6.6.1, with our DFT code for the band edges and the permittivity, and pydefect 0.10.1 for the correction", "known_error": "This sort of defect wasn't checked systematically, but donors' levels deeper than 0.1 eV were 0.4 eV from measured ones on average, and anion vacancies' 0.6 eV; any level at which the 4f shell of Tb gains or loses an electron is missing, and so is any charge that needs one, and localised holes were up to 0.8 eV too deep; formation energies were 0.5 eV off for Schottky and Frenkel pairs, nearly all in halides, and a like calculation of neutral oxygen vacancies was 0.8 eV off."}, "notes": ["Charges from +2 to −2 were calculated, in a supercell of 48 atoms whose images lie 11.7 Å apart. There, at one mean-value k-point, away from Γ, VASP relaxed 15 defect structures with PBEsol, and then, with r²SCAN+rVV10, the best at each charge that the defect held. A relaxation stops, often at its first step in the second functional, once it is predicted to gain under 4 meV more in the first or 8 meV in the second, and that gain is counted. One that runs out of steps may have up to 50 meV left. The size correction (after Kumagai and Oba) uses a static permittivity of 8.8 to 13.4 by axis.", "The remaining notes are on the crystal's structure and ground state.", "Tb and Dy are calculated as trivalent, with their 4f electrons held in the core, so those moments and levels are left out. Their PAW files are pslibrary's, regenerated with an added f projector that was set by agreement with VASP.", "The gap in r²SCAN+rVV10 is usually too narrow, but the 4f levels that are left out, above all Pr's and Tb's, can really lie inside a wide gap, and make the real one narrower still."], "caution": "Some of these results are doubtful; see the notes after them.", "values": {"host_band_gap_eV": 2.99, "stable_charges": [1, 0], "transition_levels": [{"charges": "+1/0", "above_valence_band_eV": 0.03, "below_conduction_band_eV": 2.96}], "formation_energy_with_fermi_level_at_valence_band_top_eV": {"+2": 0.3, "+1": -0.04, "0": -0.01}, "formation_energy_with_fermi_level_in_mid_gap_eV": -0.01, "unpaired_electrons_outside_4f_shells": {"+1": 1, "0": 0}}, "structure": {"cell": {"a": 7.043, "b": 12.2, "c": 8.36, "beta": 106.31}, "sites": [["Cs", "2a", 0, 0, 0], ["Cs", "4g", 0, 0.3331, 0], ["Tb", "4h", 0, 0.1666, 0.5], ["Dy", "2d", 0, 0.5, 0.5], ["S", "4i", 0.2291, 0, 0.6835], ["S", "8j", 0.2271, 0.334, 0.6833]], "relaxed_in": "r²SCAN+rVV10", "starting_structure": "a calculated one from the Alexandria database"}, "ground_state": {"method": "r²SCAN+rVV10", "program": "our DFT code", "energy_above_hull_meV_per_atom": 3, "magnetic_order_without_4f_moments": "none"}, "notes_on_the_results": {"notes": ["Aligned by the mean electrostatic potential, HSE06's valence-band top lies 0.37 eV below r²SCAN+rVV10's, and its conduction-band bottom 0.22 eV above r²SCAN+rVV10's, whose gap is 2.40 eV with the supercell's settings. The 4f electrons of Tb and Dy are held in the core, so any band edge, level or trapping that they would bring is left out. Unless it is said below, a deep level stays put while those edges move, so its depth changes by that edge's shift.", "At the level (+1/0) the hole is localised on a pair of S that were 3.77 Å apart. Its energy is taken from the orbital that it empties, in the distorted cell with that orbital filled, since r²SCAN would spread it out, and moves with the valence-band top from r²SCAN to HSE06. In our tests holes that spread this far over their neighbours came out 0.2 to 0.3 eV too deep in a cell of the usual size.", "At a charge of 0, it has 6 S at 2.77 Å, where Dy had 6 S at 2.76 Å. At a charge of +1 the defect has the localised hole. It is shared by two S, which close from 3.77 to 3.61 Å and hold 23% and 22% of its orbital.", "At a charge of +2 it or the atoms near it can rearrange, but the best such structure that was found misses being stable by 0.34 eV where it comes nearest: it has 6 S at 2.60 to 2.78 Å, where Dy had 6 S at 2.76 Å, and lies 0.5 Å off the site, and 2 S atoms have moved 0.8 Å off their sites, and two S have formed a bond of 2.15 Å.", "These energies put the crystal 3 meV per atom above its competing phases of other formulas, which is within the functional's error, so it is taken as level with them, which narrows the chemical potentials' range or fixes them.", "These further numbers aren't settled. The distortion that traps the hole costs 0.32 eV, so that its light would peak at 2.64 eV.", "With the Fermi level less than 0.04 eV above the valence-band top its energy is below zero, so it would form until it had pushed the Fermi level back. When neutral it costs about nothing, so it mixes freely with the host.", "At a charge of +1 the hole is no deeper than so loose a carrier can come out too deep, so it may not be localised at all. The level (+1/0) lies so near the valence-band top that the charge +1 may not be stable. An electron that might trap itself beside it wasn't sought. Only the nearest neighbours are listed, so longer bonds may be left out. HSE06 often makes so wide a gap too narrow, by a few tenths of an eV or, in the widest, by over 2 eV, so levels may lie further from one edge or both than is given, and one just inside the true gap may be missed. The edges' error also passes into the formation energies of charged states, and of those with a shallow or localised carrier."]}, "run_times": {"this_property": ["Our DFT code, r²SCAN single point, 2 runs (12 atoms): 14 s (30 k-points) and 31 s (108 k-points) on 4 vCPUs (Intel Xeon).", "Our DFT code, r²SCAN single point with band energies, 2 runs (12 atoms, 30 k-points): 10 s (bands at 51 k-points) and 17 s (bands at 77 k-points) on 16 vCPUs (Intel Xeon).", "Our DFT code, r²SCAN single point with band energies, 2 runs (12 atoms): 23 s (4×4×4 k-mesh, bands at 4 k-points) and 28 s (30 k-points, bands at 36 k-points) on 4 vCPUs (Intel Xeon).", "Our DFT code, HSE06 single point with band energies (12 atoms, 30 k-points, bands at 3 k-points): 3.1 min on 16 vCPUs (Intel Xeon).", "Our DFT code, r²SCAN DFPT Γ-point phonons, permittivity and Born charges with their ground state (12 atoms, 48 k-points, 4×4×4 k-mesh for the field's response in a reduced basis, 288-point k-mesh for the sum of the electric susceptibility): 9.8 min on 16 vCPUs (Intel Xeon).", "pydefect, finite-size charge corrections, 16 runs: 1 to 2 s each on 4 vCPUs (AMD EPYC), summing to 19 s.", "Its runs, timed or not, include those on the perfect crystal, and any on an element, but not those behind its hull of competing phases."]}}